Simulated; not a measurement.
{"series": "Responses to fields and strains: Wurtzites with 3 O on anion sites and 1 cation vacancy, in a cell of 48 formula units, stress-free", "what_changes": "the host", "about": "These values are gathered from the members' own records, and the series may have further members that aren't given here. A pair of members is compared in the methods that have both. The methods disagree on it if two put it in opposite orders, each by more than any stated margin, and it's otherwise too close to tell if one is within that margin. Signs are counted likewise. A percentage is null where the mean size is within the margin. Agreement between methods doesn't show that they're right.", "quantities": [{"quantity": "the wurtzite phase's static permittivity along c", "methods_and_checks": [{"for": ["AlN", "Al0.75Sc0.25N", "Al0.67Sc0.33N", "Al0.83Sc0.17N"], "about": "DFT, for one domain at 0 K, from structures that the learned potential PET-MAD proposed. Each functional has its own relaxations. Against measurements, the static permittivity of stress-free cells in r²SCAN+rVV10 had errors of −35 to +15% (9 values) in AlN and its alloys."}, {"for": ["GaN", "Ga0.75Sc0.25N"], "about": "DFT, for one domain at 0 K, from structures that the learned potential PET-MAD proposed. Each functional has its own relaxations. Against measurements, the static permittivity of stress-free cells in r²SCAN+rVV10 had errors of +0 to +1% (2 values) in GaN."}], "members": [{"member": "AlN", "r²SCAN+rVV10": 9.19, "r²SCAN": 9.23, "PBEsol": 9.89, "LDA": 9.63, "HSE06": 9.24}, {"member": "GaN", "r²SCAN+rVV10": 10.49, "r²SCAN": 10.58, "PBEsol": 11.17, "LDA": 10.68, "HSE06": 10.25}, {"member": "Al0.75Sc0.25N", "r²SCAN+rVV10": 11.52, "r²SCAN": 11.54, "PBEsol": 12.33, "LDA": 12.08, "HSE06": 11.39}, {"member": "Al0.67Sc0.33N", "r²SCAN+rVV10": 12.67, "r²SCAN": 12.64, "PBEsol": 13.59, "LDA": 13.41, "HSE06": 12.46}, {"member": "Al0.83Sc0.17N", "r²SCAN+rVV10": 12.03, "r²SCAN": 12.16, "PBEsol": 12.87, "LDA": 12.54, "HSE06": 11.99}, {"member": "Ga0.75Sc0.25N", "r²SCAN+rVV10": 12.74, "r²SCAN": 12.81, "PBEsol": 13.5, "LDA": 13.14, "HSE06": 12.41}], "agreement": {"margin": 0.05, "all methods": {"on_each_member's_sign": {"agree": 6, "disagree": 0}, "on_each_pair's_order": {"agree": 14, "disagree": 1}}, "r²SCAN against r²SCAN+rVV10": {"on_each_member's_sign": {"agree": 6, "disagree": 0}, "on_each_pair's_order": {"agree": 15, "disagree": 0}, "mean_difference": 0.0533, "mean_absolute_difference_as_percent_of_the_mean_size": 0.6, "mean_absolute_difference_in_changes_between_members_as_percent_of_their_mean_size": 4.2}, "PBEsol against r²SCAN+rVV10": {"on_each_member's_sign": {"agree": 6, "disagree": 0}, "on_each_pair's_order": {"agree": 14, "disagree": 1}, "mean_difference": 0.785, "mean_absolute_difference_as_percent_of_the_mean_size": 6.9, "mean_absolute_difference_in_changes_between_members_as_percent_of_their_mean_size": 6.7}, "LDA against r²SCAN+rVV10": {"on_each_member's_sign": {"agree": 6, "disagree": 0}, "on_each_pair's_order": {"agree": 14, "disagree": 1}, "mean_difference": 0.473, "mean_absolute_difference_as_percent_of_the_mean_size": 4.1, "mean_absolute_difference_in_changes_between_members_as_percent_of_their_mean_size": 13.3}, "HSE06 against r²SCAN+rVV10": {"on_each_member's_sign": {"agree": 6, "disagree": 0}, "on_each_pair's_order": {"agree": 14, "disagree": 0, "too_close_to_tell": 1}, "mean_difference": -0.15, "mean_absolute_difference_as_percent_of_the_mean_size": 1.5, "mean_absolute_difference_in_changes_between_members_as_percent_of_their_mean_size": 10.4}}}, {"quantity": "the wurtzite phase's e33, in C/m²", "methods_and_checks": [{"for": ["AlN", "Al0.75Sc0.25N", "Al0.67Sc0.33N", "Al0.83Sc0.17N"], "about": "DFT, for one domain at 0 K, from structures that the learned potential PET-MAD proposed. Each functional has its own relaxations. Against measurements, the constants e of stress-free cells in r²SCAN+rVV10 had errors of −13 to +24% (14 values) in AlN and its alloys."}, {"for": ["GaN", "Ga0.75Sc0.25N"], "about": "DFT, for one domain at 0 K, from structures that the learned potential PET-MAD proposed. Each functional has its own relaxations. This quantity wasn't checked against measurements in GaN."}], "members": [{"member": "AlN", "r²SCAN+rVV10": 1.48, "r²SCAN": 1.43, "PBEsol": 1.55, "LDA": 1.6, "HSE06": 1.49}, {"member": "GaN", "r²SCAN+rVV10": 0.77, "r²SCAN": 0.7, "PBEsol": 0.72, "LDA": 0.78, "HSE06": 0.74}, {"member": "Al0.75Sc0.25N", "r²SCAN+rVV10": 2.05, "r²SCAN": 1.97, "PBEsol": 2.15, "LDA": 2.25, "HSE06": 2.04}, {"member": "Al0.67Sc0.33N", "r²SCAN+rVV10": 2.38, "r²SCAN": 2.27, "PBEsol": 2.51, "LDA": 2.67, "HSE06": 2.36}, {"member": "Al0.83Sc0.17N", "r²SCAN+rVV10": 2.2, "r²SCAN": 2.19, "PBEsol": 2.33, "LDA": 2.38, "HSE06": 2.26}, {"member": "Ga0.75Sc0.25N", "r²SCAN+rVV10": 1.53, "r²SCAN": 1.44, "PBEsol": 1.49, "LDA": 1.6, "HSE06": 1.47}], "agreement": {"margin": 0.015, "all methods": {"on_each_member's_sign": {"agree": 6, "disagree": 0}, "on_each_pair's_order": {"agree": 14, "disagree": 1}}, "r²SCAN against r²SCAN+rVV10": {"on_each_member's_sign": {"agree": 6, "disagree": 0}, "on_each_pair's_order": {"agree": 14, "disagree": 0, "too_close_to_tell": 1}, "mean_difference": -0.0683, "mean_absolute_difference_as_percent_of_the_mean_size": 3.9, "mean_absolute_difference_in_changes_between_members_as_percent_of_their_mean_size": 5.9}, "PBEsol against r²SCAN+rVV10": {"on_each_member's_sign": {"agree": 6, "disagree": 0}, "on_each_pair's_order": {"agree": 14, "disagree": 1}, "mean_difference": 0.0567, "mean_absolute_difference_as_percent_of_the_mean_size": 5.0, "mean_absolute_difference_in_changes_between_members_as_percent_of_their_mean_size": 13.4}, "LDA against r²SCAN+rVV10": {"on_each_member's_sign": {"agree": 6, "disagree": 0}, "on_each_pair's_order": {"agree": 14, "disagree": 0, "too_close_to_tell": 1}, "mean_difference": 0.145, "mean_absolute_difference_as_percent_of_the_mean_size": 8.4, "mean_absolute_difference_in_changes_between_members_as_percent_of_their_mean_size": 17.2}, "HSE06 against r²SCAN+rVV10": {"on_each_member's_sign": {"agree": 6, "disagree": 0}, "on_each_pair's_order": {"agree": 14, "disagree": 1}, "mean_difference": -0.00833, "mean_absolute_difference_as_percent_of_the_mean_size": 1.8, "mean_absolute_difference_in_changes_between_members_as_percent_of_their_mean_size": 6.8}}}, {"quantity": "the wurtzite phase's d33 with its plane clamped, in pm/V", "methods_and_checks": [{"for": ["AlN", "Al0.75Sc0.25N", "Al0.67Sc0.33N", "Al0.83Sc0.17N"], "about": "DFT, for one domain at 0 K, from structures that the learned potential PET-MAD proposed. Each functional has its own relaxations. Against measurements, the constants d of stress-free cells in r²SCAN+rVV10 had errors of −22 to +28% (9 values) in AlN and its alloys."}, {"for": ["GaN", "Ga0.75Sc0.25N"], "about": "DFT, for one domain at 0 K, from structures that the learned potential PET-MAD proposed. Each functional has its own relaxations. This quantity wasn't checked against measurements in GaN."}], "members": [{"member": "AlN", "r²SCAN+rVV10": 4.04, "r²SCAN": 3.92, "PBEsol": 4.63, "LDA": 4.57, "HSE06": 4.13}, {"member": "GaN", "r²SCAN+rVV10": 2.01, "r²SCAN": 1.87, "PBEsol": 2.0, "LDA": 2.03, "HSE06": 1.95}, {"member": "Al0.75Sc0.25N", "r²SCAN+rVV10": 8.17, "r²SCAN": 7.81, "PBEsol": 9.46, "LDA": 9.63, "HSE06": 8.17}, {"member": "Al0.67Sc0.33N", "r²SCAN+rVV10": 11.65, "r²SCAN": 10.92, "PBEsol": 13.87, "LDA": 14.6, "HSE06": 11.51}, {"member": "Al0.83Sc0.17N", "r²SCAN+rVV10": 8.26, "r²SCAN": 8.24, "PBEsol": 9.74, "LDA": 9.53, "HSE06": 8.62}, {"member": "Ga0.75Sc0.25N", "r²SCAN+rVV10": 6.1, "r²SCAN": 5.73, "PBEsol": 6.27, "LDA": 6.4, "HSE06": 5.74}], "agreement": {"margin": 0.05, "all methods": {"on_each_member's_sign": {"agree": 6, "disagree": 0}, "on_each_pair's_order": {"agree": 14, "disagree": 1}}, "r²SCAN against r²SCAN+rVV10": {"on_each_member's_sign": {"agree": 6, "disagree": 0}, "on_each_pair's_order": {"agree": 15, "disagree": 0}, "mean_difference": -0.29, "mean_absolute_difference_as_percent_of_the_mean_size": 4.3, "mean_absolute_difference_in_changes_between_members_as_percent_of_their_mean_size": 7.2}, "PBEsol against r²SCAN+rVV10": {"on_each_member's_sign": {"agree": 6, "disagree": 0}, "on_each_pair's_order": {"agree": 15, "disagree": 0}, "mean_difference": 0.957, "mean_absolute_difference_as_percent_of_the_mean_size": 14.3, "mean_absolute_difference_in_changes_between_members_as_percent_of_their_mean_size": 25.1}, "LDA against r²SCAN+rVV10": {"on_each_member's_sign": {"agree": 6, "disagree": 0}, "on_each_pair's_order": {"agree": 14, "disagree": 1}, "mean_difference": 1.09, "mean_absolute_difference_as_percent_of_the_mean_size": 16.2, "mean_absolute_difference_in_changes_between_members_as_percent_of_their_mean_size": 30.0}, "HSE06 against r²SCAN+rVV10": {"on_each_member's_sign": {"agree": 6, "disagree": 0}, "on_each_pair's_order": {"agree": 15, "disagree": 0}, "mean_difference": -0.0183, "mean_absolute_difference_as_percent_of_the_mean_size": 2.5, "mean_absolute_difference_in_changes_between_members_as_percent_of_their_mean_size": 6.9}}}, {"quantity": "the wurtzite phase's thickness coupling kt², in %", "methods_and_checks": [{"for": ["AlN", "Al0.75Sc0.25N", "Al0.67Sc0.33N", "Al0.83Sc0.17N"], "about": "DFT, for one domain at 0 K, from structures that the learned potential PET-MAD proposed. Each functional has its own relaxations. Against measurements, the coupling of stress-free cells in r²SCAN+rVV10 had errors of −4 to +94% (7 values) in AlN and its alloys."}, {"for": ["GaN", "Ga0.75Sc0.25N"], "about": "DFT, for one domain at 0 K, from structures that the learned potential PET-MAD proposed. Each functional has its own relaxations. This quantity wasn't checked against measurements in GaN."}], "members": [{"member": "AlN", "r²SCAN+rVV10": 6.8, "r²SCAN": 6.4, "PBEsol": 7.6, "LDA": 7.9, "HSE06": 7.0}, {"member": "GaN", "r²SCAN+rVV10": 1.6, "r²SCAN": 1.4, "PBEsol": 1.4, "LDA": 1.7, "HSE06": 1.6}, {"member": "Al0.75Sc0.25N", "r²SCAN+rVV10": 14.1, "r²SCAN": 13.1, "PBEsol": 15.7, "LDA": 16.9, "HSE06": 14.2}, {"member": "Al0.67Sc0.33N", "r²SCAN+rVV10": 19.8, "r²SCAN": 18.2, "PBEsol": 22.5, "LDA": 24.7, "HSE06": 19.7}, {"member": "Al0.83Sc0.17N", "r²SCAN+rVV10": 14.6, "r²SCAN": 14.4, "PBEsol": 16.6, "LDA": 17.0, "HSE06": 15.5}, {"member": "Ga0.75Sc0.25N", "r²SCAN+rVV10": 7.6, "r²SCAN": 6.8, "PBEsol": 7.3, "LDA": 8.1, "HSE06": 7.1}], "agreement": {"margin": 0.15, "all methods": {"on_each_member's_sign": {"agree": 6, "disagree": 0}, "on_each_pair's_order": {"agree": 13, "disagree": 1, "too_close_to_tell": 1}}, "r²SCAN against r²SCAN+rVV10": {"on_each_member's_sign": {"agree": 6, "disagree": 0}, "on_each_pair's_order": {"agree": 15, "disagree": 0}, "mean_difference": -0.7, "mean_absolute_difference_as_percent_of_the_mean_size": 6.5, "mean_absolute_difference_in_changes_between_members_as_percent_of_their_mean_size": 8.1}, "PBEsol against r²SCAN+rVV10": {"on_each_member's_sign": {"agree": 6, "disagree": 0}, "on_each_pair's_order": {"agree": 14, "disagree": 1}, "mean_difference": 1.1, "mean_absolute_difference_as_percent_of_the_mean_size": 11.8, "mean_absolute_difference_in_changes_between_members_as_percent_of_their_mean_size": 18.5}, "LDA against r²SCAN+rVV10": {"on_each_member's_sign": {"agree": 6, "disagree": 0}, "on_each_pair's_order": {"agree": 14, "disagree": 0, "too_close_to_tell": 1}, "mean_difference": 1.97, "mean_absolute_difference_as_percent_of_the_mean_size": 18.3, "mean_absolute_difference_in_changes_between_members_as_percent_of_their_mean_size": 26.6}, "HSE06 against r²SCAN+rVV10": {"on_each_member's_sign": {"agree": 6, "disagree": 0}, "on_each_pair's_order": {"agree": 14, "disagree": 0, "too_close_to_tell": 1}, "mean_difference": 0.1, "mean_absolute_difference_as_percent_of_the_mean_size": 2.8, "mean_absolute_difference_in_changes_between_members_as_percent_of_their_mean_size": 6.6}}}, {"quantity": "the wurtzite phase's C33, in GPa", "methods_and_checks": [{"for": ["AlN", "Al0.75Sc0.25N", "Al0.67Sc0.33N", "Al0.83Sc0.17N"], "about": "DFT, for one domain at 0 K, from structures that the learned potential PET-MAD proposed. Each functional has its own relaxations. Against measurements, the stiffness of stress-free cells in r²SCAN+rVV10 had errors of −16 to +14% (19 values) in AlN and its alloys."}, {"for": ["GaN", "Ga0.75Sc0.25N"], "about": "DFT, for one domain at 0 K, from structures that the learned potential PET-MAD proposed. Each functional has its own relaxations. Against measurements, the stiffness of stress-free cells in r²SCAN+rVV10 had errors of −2 to +5% (5 values) in GaN."}], "members": [{"member": "AlN", "r²SCAN+rVV10": 365.0, "r²SCAN": 365.0, "PBEsol": 335.0, "LDA": 351.0, "HSE06": 361.0}, {"member": "GaN", "r²SCAN+rVV10": 381.0, "r²SCAN": 377.0, "PBEsol": 359.0, "LDA": 384.0, "HSE06": 378.0}, {"member": "Al0.75Sc0.25N", "r²SCAN+rVV10": 251.0, "r²SCAN": 253.0, "PBEsol": 227.0, "LDA": 234.0, "HSE06": 250.0}, {"member": "Al0.67Sc0.33N", "r²SCAN+rVV10": 204.0, "r²SCAN": 208.0, "PBEsol": 181.0, "LDA": 183.0, "HSE06": 205.0}, {"member": "Al0.83Sc0.17N", "r²SCAN+rVV10": 266.0, "r²SCAN": 265.0, "PBEsol": 240.0, "LDA": 250.0, "HSE06": 262.0}, {"member": "Ga0.75Sc0.25N", "r²SCAN+rVV10": 251.0, "r²SCAN": 252.0, "PBEsol": 238.0, "LDA": 250.0, "HSE06": 255.0}], "agreement": {"margin": 1.5, "all methods": {"on_each_member's_sign": {"agree": 6, "disagree": 0}, "on_each_pair's_order": {"agree": 13, "disagree": 0, "too_close_to_tell": 2}}, "r²SCAN against r²SCAN+rVV10": {"on_each_member's_sign": {"agree": 6, "disagree": 0}, "on_each_pair's_order": {"agree": 14, "disagree": 0, "too_close_to_tell": 1}, "mean_difference": 0.333, "mean_absolute_difference_as_percent_of_the_mean_size": 0.7, "mean_absolute_difference_in_changes_between_members_as_percent_of_their_mean_size": 4.0}, "PBEsol against r²SCAN+rVV10": {"on_each_member's_sign": {"agree": 6, "disagree": 0}, "on_each_pair's_order": {"agree": 14, "disagree": 0, "too_close_to_tell": 1}, "mean_difference": -23.0, "mean_absolute_difference_as_percent_of_the_mean_size": 8.0, "mean_absolute_difference_in_changes_between_members_as_percent_of_their_mean_size": 7.9}, "LDA against r²SCAN+rVV10": {"on_each_member's_sign": {"agree": 6, "disagree": 0}, "on_each_pair's_order": {"agree": 13, "disagree": 0, "too_close_to_tell": 2}, "mean_difference": -11.0, "mean_absolute_difference_as_percent_of_the_mean_size": 4.2, "mean_absolute_difference_in_changes_between_members_as_percent_of_their_mean_size": 13.7}, "HSE06 against r²SCAN+rVV10": {"on_each_member's_sign": {"agree": 6, "disagree": 0}, "on_each_pair's_order": {"agree": 14, "disagree": 0, "too_close_to_tell": 1}, "mean_difference": -1.17, "mean_absolute_difference_as_percent_of_the_mean_size": 1.0, "mean_absolute_difference_in_changes_between_members_as_percent_of_their_mean_size": 4.6}}}]}